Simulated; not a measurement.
{"formula": "KNaTiF6", "space_group": "P312", "property": "Bader charges", "method": {"name": "r²SCAN, with Bader's analysis of the density", "program": "our DFT code", "known_error": "In our tests on over 100 crystals, our DFT code's and VASP's mean charges of an element differed by 0.01 e in the median, and by about 0.3 e at most, in perchlorates, where our DFT code's match a calculation with all the electrons."}, "notes": ["A Bader charge is not an oxidation state: in a salt it's usually smaller, and in an alloy it also counts how the atoms share the space.", "Our own script averages the atoms' charges, and gives any maximum of the density on a bond between two like atoms of a non-metal or metalloid to those atoms.", "The remaining notes are on the crystal's structure and ground state.", "The gap of a halide in r²SCAN is typically 25 to 35% too narrow, by our tests."], "values": {"mean_charges_e": {"K": 0.93, "Na": 0.91, "Ti": 2.54, "F": -0.73}, "mean_basin_volumes_Å3": {"K": 20.7, "Na": 8.2, "Ti": 6.5, "F": 17.4}}, "structure": {"cell": {"a": 5.631, "c": 5.375}, "sites": [["K", "1a", 0, 0, 0], ["Na", "1d", "1/3", "2/3", 0.5], ["Ti", "1f", "2/3", "1/3", 0.5], ["F", "6l", 0.3998, 0.0522, 0.6981]], "relaxed_in": "r²SCAN", "starting_structure": "a calculated one from the Alexandria database"}, "ground_state": {"method": "r²SCAN", "program": "our DFT code", "energy_above_hull_meV_per_atom": 17, "magnetic_order": "none"}, "notes_on_the_results": {"notes": ["The basins leave out 5% of the cell, where the density is under 0.001 electrons per bohr³."]}, "run_times": {"this_property": ["Our DFT code, r²SCAN single point with Bader charges (9 atoms, 7×7×7 k-mesh): 10 s on 4 vCPUs (AMD EPYC)."]}}